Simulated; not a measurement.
{"formula": "C22H26Cl2N6Pd", "space_group": "P-1", "property": "spin–orbit splittings at the band edges", "method": {"name": "r²SCAN with spin–orbit coupling", "program": "dft", "known_error": "In our tests on 11 semiconductors with no atom heavier than tellurium, r²SCAN's split-off energies were typically 5% under the measured ones (in Carrier and Wei, arXiv:cond-mat/0403409), while its gaps are usually too narrow, and its spin splittings have had only one test against measurement (Sakano et al., arXiv:1205.3005)."}, "notes": ["The bands, and so the gap, were made self-consistent with spin–orbit coupling, with no atom moved.", "The crystal has an inversion, which with time reversal keeps every level twofold, so no band's spins are split.", "Coordinates of k are in the reciprocal axes of the conventional cell.", "The remaining notes are on the crystal's structure and ground state.", "In a crystal of molecules, the gap in r²SCAN+rVV10 was typically 35 to 45% narrower than by G₀W₀ in our tests."], "caution": "Some of these results are doubtful; see the notes after them.", "structure": {"cell": {"a": 8.059, "b": 8.682, "c": 9.301, "alpha": 109.65, "beta": 115.56, "gamma": 89.36}, "sites": [["N", "2i", 0.2941, 0.2271, 0.3452], ["N", "2i", 0.3454, 0.1243, 0.5299], ["N", "2i", 0.3968, 0.2567, 0.5109], ["H", "2i", 0.0207, 0.3357, 0.4424], ["H", "2i", 0.0513, 0.7559, 0.0902], ["H", "2i", 0.1405, 0.5012, 0.9715], ["H", "2i", 0.1578, 0.9179, 0.6175], ["H", "2i", 0.1782, 0.549, 0.74], ["H", "2i", 0.1786, 0.3443, 0.1757], ["H", "2i", 0.3469, 0.4735, 0.3821], ["H", "2i", 0.3375, 0.161, 0.7615], ["H", "2i", 0.4007, 0.6673, 0.6762], ["H", "2i", 0.4288, 0.2057, 0.1159], ["H", "2i", 0.4563, -0.0021, 0.6982], ["H", "2i", 0.4392, 0.7932, 0.2236], ["H", "2i", 0.4755, 0.423, 0.1719], ["Pd", "1a", 0, 0, 0], ["C", "2i", 0.007, 0.3177, 0.5467], ["C", "2i", 0.0334, 0.7346, 0.1915], ["C", "2i", 0.0737, 0.4089, 0.8425], ["C", "2i", 0.0952, 0.4359, 0.7119], ["C", "2i", 0.098, 0.8278, 0.488], ["C", "2i", 0.1187, 0.8568, 0.3569], ["C", "2i", 0.1786, 0.0798, 0.254], ["C", "2i", 0.2125, 0.0118, 0.3792], ["C", "2i", 0.3152, 0.3533, 0.2798], ["C", "2i", 0.4299, 0.122, 0.7025], ["C", "2i", 0.4637, 0.3262, 0.2189], ["Cl", "2i", 0.2302, 0.8879, 0.9276]], "relaxed_in": "r²SCAN+rVV10", "starting_structure": "a measured one from the Crystallography Open Database"}, "values": {"r²SCAN_gap_without_the_coupling_eV": 2.91, "r²SCAN_gap_with_the_coupling_eV": 2.84, "valence_top_at": "zone-boundary point k = (0.5, 0, 0)", "conduction_bottom_at": "near k = (0.08, −0.08, 0.25)", "valence_spin_splitting_meV": 0, "valence_spin_splitting_coefficient_α_eV_Å": 0, "conduction_spin_splitting_meV": 0, "conduction_spin_splitting_coefficient_α_eV_Å": 0}, "ground_state": {"method": "r²SCAN+rVV10", "program": "dft", "energy_above_hull_meV_per_atom": 235, "magnetic_order": "none"}, "notes_on_the_results": {"notes": ["Without the coupling, the valence edge at the zone-boundary point k = (0.5, 0, 0) has three levels within 298 meV. With it, the second pair of levels there lies 243 meV lower than the first, and the third 384 meV lower. The closest fit to one threefold level has a split-off energy of 217 meV, with the reverse of the coupling's sign in p orbitals. That doesn't count as a value, since unrelated levels can fit an energy so far under their spread by chance.", "Without the coupling, the conduction edge isn't a threefold level that lies clear of the other bands, so it gets no split-off energy.", "The remaining notes are on the crystal's structure and ground state.", "Its volume ends 6% smaller than in the measured structure from which it began. The calculation leaves out thermal and zero-point expansion."]}, "run_times": {"this_property": ["r²SCAN single point, 2 runs (57 atoms): 16 s (3×3×3 k-mesh) and 23 s (80 k-points) on 16 vCPUs (Intel Xeon).", "r²SCAN single point with band energies, 3 runs (57 atoms, 3×3×3 k-mesh): from 18 s (bands at 97 k-points) to 21 s (bands at 30 k-points) on 16 vCPUs, summing to 58 s.", "r²SCAN+SOC single point with band energies (57 atoms, 3×3×3 k-mesh, with a search for the band edges over many further k-points): 18 s on 16 vCPUs (AMD EPYC).", "Together these used 31 vCPU-minutes."]}}